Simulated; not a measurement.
{"formula": "MgCdSe2", "space_group": "R3m", "property": "Seebeck coefficient against doping and temperature", "of": {"carriers": "electrons"}, "method": {"name": "Boltzmann equation at a constant relaxation time, on r²SCAN's bands with spin–orbit coupling and without rVV10", "program": "The DFT code and BoltzTraP2 26.3.1", "known_error": "In our only tests with gaps over 1 eV in r²SCAN, on three oxides and TiCoSb, whose gaps reach 2.2 eV, it fell short of all 14 measured coefficients, typically by a third."}, "notes": ["BoltzTraP2 interpolated the bands from 127 k-points that symmetry leaves distinct, and misses further points near the edges by about 1 meV.", "Each mass is that of one parabolic band with as many electrons and the same conductivity or Seebeck coefficient.", "The values without an axis are for grains of all orientations side by side.", "While one sign of carrier conducts, the coefficient depends on how the relaxation time changes with energy, and not on its length. The second set of values has scattering in proportion to the density of states, which in doped crystals missed measurements by more, nearly always falling short, and sometimes had the wrong sign.", "The highest power factor is sought among the dopings of 10¹⁷ to 10²¹ per cm³ that give the coefficient the carriers' own sign, and leave the Fermi level within 0.5 eV of the gap.", "Doping only moves the Fermi level in the static crystal's bands, which is crude at 10²¹ per cm³. Phonon drag and polarons are left out, and whether the crystal can be so doped or so heated isn't calculated.", "The remaining notes are on the crystal's structure and ground state.", "The gap in r²SCAN+rVV10 is typically 20 to 30% too narrow, by our tests."], "caution": "Some of these results are doubtful; see the notes after them.", "values": {"net_doping_per_cm3": [1e+18, 1e+19, 1e+20, 1e+21], "seebeck_coefficient_microvolt_per_K": {"300 K": [-261, -98, -26, null], "600 K": [-351, -168, -52, null], "900 K": [-406, -217, -77, null]}, "seebeck_coefficient_with_scattering_by_density_of_states_microvolt_per_K": {"300 K": [-211, -63, -9, null], "600 K": [-297, -119, -19, null], "900 K": [-348, -162, -32, null]}, "seebeck_coefficient_by_axis_microvolt_per_K": {"a": {"300 K": [-261, -98, -26, null], "600 K": [-351, -168, -52, null], "900 K": [-406, -217, -77, null]}, "c": {"300 K": [-261, -98, -26, null], "600 K": [-351, -168, -52, null], "900 K": [-407, -217, -77, null]}}, "conductivity_over_relaxation_time_1e18_per_ohm_m_s": {"300 K": [0.17, 1.6, 12, null], "600 K": [0.16, 1.5, 12, null], "900 K": [0.15, 1.4, 12, null]}, "conductivity_over_relaxation_time_by_axis_1e18_per_ohm_m_s": {"a": {"300 K": [0.18, 1.7, 13, null], "600 K": [0.16, 1.6, 12, null], "900 K": [0.15, 1.5, 12, null]}, "c": {"300 K": [0.15, 1.5, 11, null], "600 K": [0.14, 1.4, 11, null], "900 K": [0.14, 1.3, 11, null]}}, "fermi_level_above_the_conduction_band_bottom_eV": {"300 K": [-0.01, 0.1, 0.41, null], "600 K": [-0.08, 0.07, 0.4, null], "900 K": [-0.17, 0.03, 0.38, null]}, "conductivity_mass_in_electron_masses": {"300 K": [0.17, 0.18, 0.23, null], "600 K": [0.18, 0.19, 0.24, null], "900 K": [0.19, 0.2, 0.24, null]}, "seebeck_mass_in_electron_masses": {"300 K": [0.16, 0.16, 0.19, null], "600 K": [0.16, 0.17, 0.19, null], "900 K": [0.17, 0.17, 0.19, null]}, "highest_power_factor_over_relaxation_time_1e10_W_per_m_K2_s": {"300 K": 1.6, "600 K": 4.4, "900 K": 7.9}, "doping_at_that_power_factor_per_cm3": {"300 K": 6e+18, "600 K": 2e+19, "900 K": 3e+19}, "seebeck_coefficient_at_that_power_factor_microvolt_per_K": {"300 K": -132, "600 K": -137, "900 K": -136}, "gap_of_these_bands_eV": 1.78}, "structure": {"cell": {"a": 4.256, "c": 20.802}, "sites": [["Mg", "3a", 0, 0, 0], ["Cd", "3a", 0, 0, 0.4979], ["Se", "3a", 0, 0, 0.3709], ["Se", "3a", 0, 0, 0.8768]], "relaxed_in": "r²SCAN+rVV10", "starting_structure": "a calculated one from the Alexandria database"}, "ground_state": {"method": "r²SCAN+rVV10", "program": "dft", "energy_above_hull_meV_per_atom": 15, "magnetic_order": "none"}, "notes_on_the_results": {"notes": ["The bands have a gap of 1.78 eV, against a gap of 1.90 eV without spin–orbit coupling.", "Within 0.3 eV of their bottom, the conduction bands have minima at Γ (one valley).", "A null Seebeck coefficient at one doping is where the Fermi level would lie over 0.5 eV beyond the gap, which wasn't calculated."]}, "run_times": {"this_property": ["r²SCAN single point, 2 runs (4 atoms): 6 s (108 k-points) and 9 s (392 k-points) on 4 vCPUs (AMD EPYC).", "r²SCAN single point with band energies, 2 runs (4 atoms, 108 k-points): 6 s (bands at 3 k-points) and 9 s (bands at 68 k-points) on 4 vCPUs (AMD EPYC).", "r²SCAN+SOC single point with band energies, 4 runs (4 atoms, 108 k-points): from 12 s (bands at 3 k-points) to 26 s (bands at 66 k-points) on 4 vCPUs (AMD EPYC), summing to 75 s.", "BoltzTraP2, band interpolation and Boltzmann transport (4 atoms, 12 bands, 127 irreducible k-points): 16 s on 4 vCPUs (AMD EPYC).", "BoltzTraP2, band interpolation and search for valleys (4 atoms, 12 bands, 127 irreducible k-points): 13 s on 4 vCPUs (AMD EPYC).", "Together these used 8.9 vCPU-minutes."]}}